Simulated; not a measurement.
{"material": "amorphous Al₃₉Y₂₆Si₁₈Ba₁₇ oxynitride with 41% N", "family": "silicate glasses and oxynitrides", "design": {"base": "Al", "second": "Si", "second_percent": 18, "third": "Y", "third_percent": 26, "fourth": "Ba", "fourth_percent": 17, "nitrogen": 41}, "nominal_atomic_percent": {"Al": 17.34, "Ba": 7.56, "N": 22.77, "O": 32.77, "Si": 8.0, "Y": 11.56}, "method": "One cell of this glass, which learned potentials quenched from the melt and DFT then relaxed. One cell's values scatter about the glass's. Springs kept the hot anions from pairing. So fast a quench leaves more disorder than a real glass has, and the composition may really crystallise or unmix. VASP then calculated the cells in r²SCAN+rVV10 at one k-point, without spin. A cell counts as relaxed if no force is over 0.15 eV/Å. A learned potential proposes how the ions follow a strain or a field, and directions in which it slides are pinned. That can leave one cell's modulus a fifth too high. The moduli are Voigt's averages, an upper bound. Neighbours are counted within 1.32 times the cation's usual distance to its three nearest anions, and their means are over the cations. The mean bond length averages each kind of bond's median. The formation energy is from the elements' crystals and molecules, whose runs had their own cutoff and k-meshes, with no correction. The electrons' responses are plain r²SCAN's. The spectrum is of independent electrons on a finer mesh, with the empty bands raised by HSE06's shift. Tauc's line is fitted where α is 30,000 to 200,000 per cm, and no gap is given where it ends well below the cells' lowest transitions. The index is at 633 nm, from ε∞ in a finite field, with that spectrum's dispersion.", "check_against_measurements": {"summary": "Against measurements on dense films and bulk glasses of oxides and oxynitrides, this method's mean error, and its root-mean-square error in a change, were: density 1% low and 5% (45 cases); Young's modulus 18% low and 21% (29 cases); index 1% high and 3% (34 cases); dielectric constant κ 3% low and 37% (76 cases); Tauc gap 13% low and 23% (31 cases, and 1 with no value). Over amorphous materials of all sorts, they were 1% high and 2% for 50 bond lengths, and 1% high and 13% for 53 coordination numbers. No formation energy or thermal conductivity was compared.", "properties": {"density": {"bar": "met", "least_change_taken_as_resolved": "12%"}, "Young's modulus": {"bar": "missed, with an error in a change of 21% (23% among films), against a bar of 11% and 64% for predicting no change", "least_change_taken_as_resolved": "26%"}, "refractive index": {"bar": "missed, with an error in a change of 4.1% among films, against a bar of 3.5% and 19% for predicting no change", "least_change_taken_as_resolved": "7%"}, "dielectric constant κ": {"bar": "missed, with an error in a change of 37% (45% among films), against a bar of 15% and 90% for predicting no change", "least_change_taken_as_resolved": "45%"}, "Tauc gap": {"bar": "missed, with an error in a change of 23%, against a bar of 9% and 39% for predicting no change", "least_change_taken_as_resolved": "26%"}, "mean bond length": {"bar": "missed, with an error in a change of 2.7% among films, against a bar of 2% and 22% for predicting no change", "least_change_taken_as_resolved": "4%"}, "mean coordination number": {"bar": "missed, with an error in a change of 13% (15% among films), against a bar of 10% and 69% for predicting no change", "least_change_taken_as_resolved": "17%"}}}, "atoms_in_the_cell": {"Al": 17, "Ba": 8, "N": 23, "O": 33, "Si": 8, "Y": 12}, "density_g_per_cm3": 4.349, "youngs_modulus_gpa": 93.489, "mean_coordination": 5.178, "mean_bond_length_angstrom": 2.227, "formation_energy_ev_per_atom": -2.529, "bulk_modulus_gpa": 85.934, "shear_modulus_gpa": 35.448, "failures": [], "structure_from_the_learned_potential": {"cubic_cell_side_angstrom": 11.25, "positions_angstrom": {"Al": [[4.613, 7.09, 5.608], [9.688, 2.428, 1.032], [1.317, 0.246, 3.483], [8.081, 4.318, 2.852], [2.071, 5.926, 1.47], [2.912, 7.164, 8.251], [9.4, 0.603, 3.651], [4.821, 11.169, 0.708], [5.677, 3.321, 8.341], [9.964, 8.398, 4.526], [6.925, 6.875, 3.724], [8.23, 1.799, 9.167], [7.582, 1.939, 6.392], [8.126, 0.517, 0.27], [3.139, 1.751, 9.508], [2.366, 9.396, 1.496], [10.745, 9.421, 2.394]], "Ba": [[10.563, 3.514, 6.931], [0.238, 0.319, 10.907], [6.224, 3.274, 0.296], [5.268, 7.372, 0.418], [2.927, 4.154, 7.193], [7.807, 9.944, 6.026], [0.943, 10.863, 6.641], [7.844, 5.782, 8.864]], "N": [[5.225, 9.942, 10.697], [2.305, 1.758, 3.265], [11.217, 7.885, 3.248], [2.311, 6.016, 9.581], [0.396, 5.96, 0.689], [3.533, 4.962, 0.767], [9.748, 4.695, 3.551], [11.09, 6.006, 5.707], [9.275, 1.721, 10.603], [9.017, 0.894, 1.889], [4.428, 1.948, 8.224], [5.422, 8.664, 6.052], [8.665, 7.12, 4.3], [9.374, 9.955, 3.582], [3.956, 0.906, 5.481], [0.28, 2.809, 1.178], [2.373, 3.308, 10.068], [8.465, 5.002, 6.126], [6.331, 3.348, 6.574], [4.359, 8.096, 8.719], [4.888, 4.617, 9.414], [5.859, 5.861, 5.014], [8.051, 9.863, 11.01]], "O": [[6.431, 0.564, 1.113], [3.709, 1.084, 11.157], [3.838, 3.472, 4.797], [4.446, 10.55, 7.66], [1.572, 2.486, 5.763], [3.127, 6.601, 6.546], [7.062, 0.534, 9.68], [10.345, 8.853, 0.742], [6.873, 5.609, 2.404], [2.007, 0.487, 8.964], [9.98, 8.245, 9.525], [2.516, 7.655, 1.49], [11.057, 1.049, 4.079], [10.469, 5.283, 8.812], [8.58, 3.816, 1.253], [6.729, 9.378, 8.463], [1.473, 8.302, 8.277], [8.255, 1.318, 4.857], [3.71, 7.508, 4.127], [4.825, 2.837, 2.364], [8.867, 1.619, 7.551], [6.27, 8.25, 2.844], [7.269, 3.257, 9.157], [3.847, 10.254, 1.941], [0.944, 10.439, 2.067], [6.115, 10.891, 3.827], [8.424, 7.148, 0.144], [2.033, 5.144, 3.12], [6.994, 3.66, 4.081], [6.347, 0.688, 6.637], [1.898, 9.522, 11.052], [2.027, 10.209, 4.486], [10.325, 8.892, 6.208]], "Si": [[6.901, 4.571, 5.56], [9.53, 5.72, 4.959], [6.692, 10.191, 9.929], [3.385, 4.785, 10.236], [9.118, 8.532, 10.897], [2.897, 2.105, 4.827], [5.243, 9.02, 7.664], [4.748, 0.818, 7.001]], "Y": [[10.888, 7.237, 7.572], [2.81, 2.688, 1.228], [3.31, 9.959, 9.506], [7.379, 10.014, 2.37], [0.879, 7.646, 10.557], [0.361, 4.326, 10.508], [4.53, 4.822, 3.251], [1.579, 6.933, 4.415], [9.883, 6.466, 1.919], [0.417, 3.32, 3.359], [5.771, 1.746, 4.086], [4.273, 9.763, 4.248]]}}, "structure_relaxed_by_dft": {"cubic_cell_side_angstrom": 11.22, "positions_angstrom": {"Al": [[4.626, 7.018, 5.63], [9.683, 2.431, 1.057], [1.356, 0.184, 3.466], [8.072, 4.299, 2.855], [2.05, 5.908, 1.468], [2.905, 7.171, 8.237], [9.401, 0.579, 3.64], [4.799, 11.166, 0.7], [5.663, 3.313, 8.326], [9.945, 8.367, 4.491], [6.913, 6.866, 3.753], [8.217, 1.84, 9.151], [7.555, 1.89, 6.364], [8.09, 0.581, 0.255], [3.107, 1.756, 9.498], [2.354, 9.351, 1.504], [10.704, 9.387, 2.361]], "Ba": [[10.541, 3.479, 6.967], [0.225, 0.293, 10.871], [6.187, 3.418, 0.316], [5.242, 7.366, 0.404], [2.909, 4.152, 7.167], [7.823, 9.911, 6.004], [1.019, 10.776, 6.613], [7.786, 5.809, 8.798]], "N": [[5.22, 9.934, 10.665], [2.341, 1.7, 3.252], [11.178, 7.848, 3.208], [2.28, 6.017, 9.53], [0.378, 5.932, 0.681], [3.522, 4.986, 0.743], [9.738, 4.676, 3.555], [11.096, 5.965, 5.689], [9.286, 1.775, 10.574], [8.997, 0.889, 1.878], [4.423, 1.927, 8.241], [5.445, 8.596, 6.043], [8.648, 7.087, 4.331], [9.337, 9.903, 3.546], [3.874, 0.924, 5.514], [0.299, 2.802, 1.213], [2.353, 3.322, 10.04], [8.469, 4.958, 6.133], [6.3, 3.302, 6.554], [4.367, 8.076, 8.721], [4.865, 4.64, 9.369], [5.881, 5.813, 5.035], [8.039, 9.881, 10.969]], "O": [[6.396, 0.622, 1.106], [3.634, 1.062, 11.137], [3.824, 3.477, 4.774], [4.399, 10.497, 7.619], [1.51, 2.578, 5.66], [3.112, 6.61, 6.541], [7.055, 0.58, 9.672], [10.299, 8.799, 0.717], [6.876, 5.611, 2.422], [1.971, 0.501, 8.931], [9.918, 8.224, 9.468], [2.52, 7.617, 1.56], [11.069, 0.957, 4.089], [10.424, 5.301, 8.806], [8.581, 3.825, 1.254], [6.724, 9.384, 8.432], [1.482, 8.328, 8.259], [8.265, 1.27, 4.855], [3.779, 7.31, 4.085], [4.805, 2.898, 2.347], [8.832, 1.603, 7.536], [6.242, 8.267, 2.908], [7.253, 3.294, 9.142], [3.847, 10.205, 1.909], [0.935, 10.396, 2.036], [6.075, 10.891, 3.812], [8.329, 7.147, 0.111], [2.011, 5.11, 3.103], [7.024, 3.614, 4.087], [6.304, 0.655, 6.603], [1.899, 9.441, 11.025], [2.087, 10.053, 4.401], [10.346, 8.855, 6.165]], "Si": [[6.908, 4.52, 5.561], [9.524, 5.687, 4.967], [6.681, 10.204, 9.897], [3.354, 4.8, 10.195], [9.059, 8.524, 10.845], [2.869, 2.116, 4.808], [5.237, 8.994, 7.645], [4.713, 0.809, 6.993]], "Y": [[10.883, 7.212, 7.536], [2.781, 2.706, 1.241], [3.282, 9.95, 9.484], [7.351, 10.043, 2.344], [0.825, 7.611, 10.501], [0.302, 4.275, 10.493], [4.471, 4.895, 3.268], [1.582, 6.942, 4.388], [9.838, 6.431, 1.906], [0.428, 3.319, 3.418], [5.688, 1.779, 4.062], [4.34, 9.625, 4.161]]}}, "run_times": ["melt and quench on the learned potential PET-MAD-S 1.6 (with VASP's single points, to correct its pressure), 6 runs (97 to 101 atoms): 7,161 to 7,559 s each on 4 vCPUs (AMD EPYC).", "r²SCAN+rVV10 relaxation in VASP, 6 runs (97 to 101 atoms): 418 to 1,149 s each on 16 vCPUs (AMD EPYC, Intel Xeon).", "r²SCAN response to a field in VASP, 4 runs (97 to 101 atoms): 863 to 2,120 s each on 16 vCPUs (AMD EPYC, Intel Xeon).", "r²SCAN+rVV10 force constants in VASP, 4 runs (97 to 101 atoms): 464 to 903 s each on 16 vCPUs (AMD EPYC, Intel Xeon).", "r²SCAN+rVV10 elastic constants in VASP, 6 runs (97 to 101 atoms): 671 to 1,448 s each on 16 vCPUs (AMD EPYC, Intel Xeon).", "HSE06 levels in VASP, 4 runs (97 to 101 atoms): 182 to 293 s each on 16 vCPUs (AMD EPYC, Intel Xeon).", "r²SCAN optical spectrum in VASP, 4 runs (97 to 101 atoms): 459 to 788 s each on 16 vCPUs (AMD EPYC, Intel Xeon)."]}